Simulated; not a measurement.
{"formula": "C10H6CrO5", "space_group": "P-1", "property": "Bader charges", "method": {"name": "r²SCAN+rVV10, with Bader's analysis of the density", "program": "our DFT code", "known_error": "In our tests on over 100 crystals, our DFT code's and VASP's mean charges of an element differed by 0.01 e in the median, and by about 0.3 e at most, in perchlorates, where our DFT code's match a calculation with all the electrons."}, "notes": ["Sites are numbered by element in the order of the structure's list, and are given only where an element's atoms differ by 0.05 e or more.", "A Bader charge is not an oxidation state: in a salt it's usually smaller, and in an alloy it also counts how the atoms share the space.", "Our own script averages the atoms' charges, and gives any maximum of the density on a bond between two like atoms of a non-metal or metalloid to those atoms.", "The remaining notes are on the crystal's structure and ground state.", "In a crystal of molecules, the gap in r²SCAN+rVV10 was typically 35 to 45% narrower than by G₀W₀ in our tests."], "structure": {"cell": {"a": 6.769, "b": 7.047, "c": 10.947, "alpha": 88.81, "beta": 82.64, "gamma": 64.46}, "sites": [["Cr", "2i", 0.1973, 0.1296, 0.2135], ["H", "2i", 0.0814, 0.4103, 0.7881], ["H", "2i", 0.1566, 0.1274, 0.487], ["H", "2i", 0.3034, 0.4801, 0.1101], ["H", "2i", 0.3851, 0.811, 0.8068], ["H", "2i", 0.4827, 0.62, 0.4223], ["H", "2i", 0.4564, 0.989, 0.6185], ["C", "2i", 0.0135, 0.3728, 0.3593], ["C", "2i", 0.0334, 0.9896, 0.2663], ["C", "2i", 0.0549, 0.4709, 0.2518], ["C", "2i", 0.0731, 0.1845, 0.0708], ["C", "2i", 0.1926, 0.2066, 0.4076], ["C", "2i", 0.2139, 0.5735, 0.5814], ["C", "2i", 0.2738, 0.4084, 0.1943], ["C", "2i", 0.4084, 0.1433, 0.3489], ["C", "2i", 0.4124, 0.8828, 0.1404], ["C", "2i", 0.4489, 0.2439, 0.2413], ["O", "2i", 0.0069, 0.7779, 0.0194], ["O", "2i", 0.0782, 0.0915, 0.6973], ["O", "2i", 0.25, 0.6775, 0.4969], ["O", "2i", 0.3674, 0.4088, 0.625], ["O", "2i", 0.4558, 0.2762, 0.904]], "relaxed_in": "r²SCAN+rVV10", "starting_structure": "a measured one from the Crystallography Open Database"}, "values": {"mean_charges_e": {"Cr": 1.19, "H": 0.22, "C": 0.37, "O": -1.23}, "charges_of_unlike_sites_e": {"H1": 0.15, "H2": 0.14, "H3": 0.14, "H4": 0.1, "H5": 0.66, "H6": 0.11, "C1": -0.12, "C2": 0.86, "C3": -0.09, "C4": 0.88, "C5": -0.12, "C6": 1.68, "C7": -0.09, "C8": -0.11, "C9": 0.88, "C10": -0.11}, "mean_basin_volumes_Å3": {"Cr": 8.9, "H": 5.1, "C": 9.8, "O": 18.6}}, "ground_state": {"method": "r²SCAN+rVV10", "program": "our DFT code", "energy_above_hull_meV_per_atom": 338, "magnetic_order": "none"}, "notes_on_the_results": {"notes": ["The remaining notes are on the crystal's structure and ground state.", "Its volume ends 7% smaller than in the measured structure from which it began. The calculation leaves out thermal and zero-point expansion."]}, "run_times": {"this_property": ["Our DFT code, r²SCAN+rVV10 single point with Bader charges (44 atoms, 90 k-points): 31 s on 16 vCPUs (AMD EPYC)."]}}